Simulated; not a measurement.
{"formula": "Rb2BiSbO4", "space_group": "C2", "property": "Bader charges", "method": {"name": "r²SCAN, with Bader's analysis of the density", "program": "our DFT code", "known_error": "In our tests on over 100 crystals, our DFT code's and VASP's mean charges of an element differed by 0.01 e in the median, and by about 0.3 e at most, in perchlorates, where our DFT code's match a calculation with all the electrons."}, "notes": ["A Bader charge is not an oxidation state: in a salt it's usually smaller, and in an alloy it also counts how the atoms share the space.", "Our own script averages the atoms' charges, and gives any maximum of the density on a bond between two like atoms of a non-metal or metalloid to those atoms.", "The values leave out spin–orbit coupling."], "structure": {"cell": {"a": 8.075, "b": 8.71, "c": 5.793, "beta": 123.8}, "sites": [["Rb", "2a", 0, 0, 0], ["Rb", "2b", 0, 0.2743, 0.5], ["Bi", "2a", 0, 0.5456, 0], ["Sb", "2b", 0, 0.734, 0.5], ["O", "4c", 0.1779, 0.5929, 0.4718], ["O", "4c", 0.1781, 0.6985, 0.9531]], "relaxed_in": "r²SCAN", "starting_structure": "a calculated one from the Open Quantum Materials Database"}, "values": {"mean_charges_e": {"Rb": 0.84, "Bi": 1.71, "Sb": 1.79, "O": -1.3}, "mean_basin_volumes_Å3": {"Rb": 26.0, "Bi": 25.8, "Sb": 24.2, "O": 16.8}}, "ground_state": {"method": "r²SCAN", "program": "our DFT code", "energy_above_hull_meV_per_atom": 7, "magnetic_order": "none"}, "notes_on_the_results": {"notes": ["The remaining notes are on the crystal's structure and ground state.", "Without spin–orbit coupling, a wide gap in r²SCAN of an oxide of Bi is typically within about 10% of the measured edge of absorption."]}, "run_times": {"this_property": ["Our DFT code, r²SCAN single point with Bader charges (8 atoms, 252 k-points): 34 s on 4 vCPUs (Intel Xeon)."]}}